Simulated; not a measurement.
{"property": "core-level binding energies and their shifts (XPS)", "surface": "fluorinated monoclinic HfO₂(001), with 7.6 bridging F per nm²", "species": "AlCl3 (aluminium trichloride), adsorbed whole. Its Al is bonded to 1 O of the surface; 2 of its Cl are each bonded to 1 Hf of the surface.", "structure_from": "r²SCAN+rVV10 in our DFT code relaxed it, after a search with a learned potential. It's the lowest structure found in which the adsorbate stays whole, and its reactions, which may lead lower, weren't searched for. In that functional it lies at -2.41 eV from the clean slab and the free adsorbate.", "series": ["Core levels after adsorption of the methylaluminium chlorides on fluorinated monoclinic HfO₂(001), with 7.6 bridging F per nm², changing the number of Cl", "Core levels after adsorption of compounds of Al on fluorinated monoclinic HfO₂(001), with 7.6 bridging F per nm², changing the ligands", "Core levels after adsorption of AlCl3 on monoclinic HfO₂(001), changing how the surface is ended"], "slab": "The slab was cut from the bulk crystal, with 4 trilayers, of which the lowest is held. Water was split on it, at places that were sought with the learned potential PET-MAD and ranked in r²SCAN+rVV10, and each OH was then replaced by F. Its back has the same ending, which is held too. Here its cell has 16 F, 56 O, 32 Hf, Al and 3 Cl in all, on 1.06 nm², which makes 0.95 of the added species per nm². A form in which half of the F have changed places with O is lower by about 0.01 eV for each F. The clean face is metastable, as a rearranged form of a slab of 104 atoms lies about 0.2 eV lower in r²SCAN+rVV10.", "definition": "A binding energy is the energy that takes one electron out of that atom's core shell, with the other electrons relaxed and the nuclei held, as in the main line of an X-ray photoelectron spectrum (XPS). It counts from the clean face's vacuum level, with the substrate's own lines held where they are on the clean face, as spectra are aligned in practice. A measured spectrum counts from the sample's Fermi level, and so lies several eV lower, so it's the distances between the lines here, the substrate's included, that compare with one. A shift is this line less the other, so that a positive one is a higher binding energy. Its initial-state part is the change in the depth of the shell's Kohn–Sham level without a hole, and its final-state part is the rest, which is negative where the hole is better screened. Satellites, multiplets and vibrations are left out.", "method": "Plane-wave PAW DFT in VASP 6.6.1, in r²SCAN, HSE06 and PBEsol, all on that one structure, with a cutoff of 450 eV, real-space projectors, Gaussian smearing of 0.05 eV, the Γ point, and the Coulomb kernel cut off across the vacuum. The PAW files are F, O, Hf_sv_GW, Al_GW and Cl_GW. Each energy is the difference of two self-consistent total energies, with and without the hole (ΔSCF). The hole is spherical and has no spin, and the rest of the core is frozen. The runs have no spin. The electron leaves the slab. Our own classical correction turns the thin slab, with a hole in every cell, into a thick solid with one hole. It treats the hole as a charge in a layered dielectric (after Komsa and Pasquarello, Phys. Rev. Lett. 110, 095505, 2013), whose permittivity is the slab's own answer to a field in r²SCAN. With a hole the bands' fillings are held, with few or no empty bands, so VASP's warnings of too few bands and of their order are expected. The energy is minimised until a step gains under 3 meV, or for at most 16 steps (twice, if those still gain over 30), in PBEsol from the ground state's orbitals, and then in each other functional from the last one's. That aims at the state which grows out of the ground state, though where the hole pulls an empty level down, electrons can drift into it. Charges are Bader's, from critic2, and count the hole's own. They're only a rough guide to a shift, since a hole makes its atom's basin swell, and the border between two atoms of one element moves easily. So a species' gain of Bader electrons overstates what the hole draws from the slab, most of all where its atom is bonded to the surface. A bond here is a distance within about 0.4 Å of the sum of two covalent radii.", "scale": "The calculation gives only differences, so each functional is made to match one measured line of each element, which no shift depends on: Al 2p3/2 at 72.7 eV from the Fermi level in aluminium (as given by Preobrajenski et al., 2021), with HSE06 made to match r²SCAN on AlCl3 gas instead; Cl 2p3/2 at 207.39 eV in HCl gas (as given by Beach, 1985); Hf 4f7/2 at 14.2 eV from the Fermi level in hafnium (as given by the X-Ray Data Booklet), with HSE06 made to match r²SCAN on HfCl4 gas instead; O 1s at 539.9 eV in H2O gas (as given by Ozaki et al., 2016). ", "known_errors": "Our lab check was on OH, water and small molecules on oxides, half of them on TiO₂. r²SCAN missed 14 measured shifts between two lines of one element in one sample by 0.30 eV on average, or 11% of their mean size (HSE06 by 0.31 eV and PBEsol by 0.29 eV), and by 1.1 at most, and had the right sign in 14 of the 14 of 0.2 eV or more. It missed 4 distances between lines of unlike elements by 0.34 eV on average, or 0.16% (HSE06 by 0.26 eV and PBEsol by 0.53 eV), and by 0.5 at most. That met our own marks. It had no case like this one, with such a species on this sort of substrate, so these values' errors may be larger. A transition metal's own line in a compound is less sure: r²SCAN missed 6 measured shifts of Ti, Cr, Fe and Co between gases by 0.45 eV on average, or 18% (HSE06 by 0.30 eV). The scale of Al and Hf is set in a metallic crystal, and carries over to other materials less well. On such scales r²SCAN's binding energies of gases were off from measurements by -0.1 to +0.1 eV for Sn, -1.2 to -0.3 eV for Ti, -1.1 to -0.3 eV for Cr, +0.3 to +0.4 eV for Fe and +0.2 to +0.9 eV for Co (at most 0.3%), and no other element was tested. A distance between such a line and another element's has that error too, and shifts between like compounds should be surer. On the molecules by which we chose the PAW files, r²SCAN's shifts differed on average from those of all-electron PySCF, whose whole core relaxes, by 0.15 eV for Al (6%; 6 molecules; 0.09 eV in the final-state part alone), 0.09 eV for Cl (3%; 7 molecules; 0.03 eV in the final-state part alone), 0.04 eV for Hf (2%; 3 molecules; 0.25 eV in the final-state part alone) and 0.03 eV for O (2%; 8 molecules; 0.05 eV in the final-state part alone). In tests on a few insulators and semiconductors, a line moved by 0.03 eV on average and 0.16 at most with the holes twice as far apart, at the same coverage (21 holes, in PBEsol); by 0.03 eV on average and 0.10 at most with a thicker slab (9 holes, in PBEsol); by 0.01 eV on average and 0.08 at most with a finer k-mesh (15 holes, in PBEsol); by 0.03 eV on average and 0.13 at most with a cutoff of 600 eV and exact projectors (9 holes, in r²SCAN). Between our thin slabs of one compound, the distance of the substrate's own lines from each other varies by up to about 0.4 eV (0.7 in SrTiO₃). No shift of a surface species from a free molecule was checked against measurements, and such a one also has the error of the face's vacuum level. The lines are for this coverage, and include the field of the species in the other cells. In three PBEsol tests outside metals, a quarter of the coverage moved a line by 0.14 to 0.37 eV, or 14 to 27% of the species' change to the vacuum level. A line also depends on its structure: bonds 0.02 Å shorter moved one molecule's Hf 4f by 0.22 eV.", "substrate": {"about": "Its own lines are of a hole on one atom near the clean slab's middle, which is only 5 Å under its outermost atoms, moved by their initial-state shifts to the mean of that element's atoms there.", "binding_energy_eV": {"Hf 4f7/2": {"r²SCAN": 22.56, "HSE06": 22.59, "PBEsol": 22.15}, "O 1s": {"r²SCAN": 536.44, "HSE06": 536.48, "PBEsol": 536.52}}, "standard_deviation_of_those_atoms'_levels_in_r²SCAN_eV": {"Hf": 0.04, "O": 0.17}, "electronic_permittivity_in_the_slab's_middle_in_r²SCAN": 4.3, "change_of_the_vacuum_level_from_the_clean_face's_in_r²SCAN_eV": 0.57}, "lines": [{"line": "Al 2p3/2", "atom": "Al1", "which_is": "Al in AlCl3, bonded to 3 Cl, and to O of the surface", "atoms_like_it_with_itself": 1, "bond_lengths_ang": {"Cl": [2.09, 2.19, 2.23], "surface O": [1.77]}, "height_over_the_clean_face's_outermost_heavy_atom_ang": 1.6, "binding_energy_eV": {"r²SCAN": 80.75, "HSE06": 80.76, "PBEsol": 80.48}, "shifts": [{"from": "free AlCl3's Al bonded to 3 Cl", "eV": {"r²SCAN": -1.89, "HSE06": -1.88, "PBEsol": -1.93}, "initial-state_part_in_r²SCAN_eV": -0.65, "final-state_part_in_r²SCAN_eV": -1.24}], "in_r²SCAN": {"bader_charge_without_and_with_the_hole_e": [2.41, 2.62], "species'_gain_of_bader_electrons_with_the_hole": 0.2, "correction_for_the_hole's_images_already_included_eV": 3.37}}, {"line": "Cl 2p3/2", "atom": "Cl2", "which_is": "Cl in AlCl3, bonded to Al, and to Hf of the surface", "atoms_like_it_with_itself": 2, "bond_lengths_ang": {"Al": [2.19], "surface Hf": [2.97]}, "height_over_the_clean_face's_outermost_heavy_atom_ang": 1.6, "binding_energy_eV": {"r²SCAN": 204.83, "HSE06": 204.84, "PBEsol": 204.81}, "shifts": [{"from": "free AlCl3's Cl bonded to Al", "eV": {"r²SCAN": -1.6, "HSE06": -1.58, "PBEsol": -1.63}, "initial-state_part_in_r²SCAN_eV": -0.26, "final-state_part_in_r²SCAN_eV": -1.34}], "in_r²SCAN": {"bader_charge_without_and_with_the_hole_e": [-0.77, 0.02], "species'_gain_of_bader_electrons_with_the_hole": 0.13, "range_of_the_like_atoms'_initial-state_shifts_from_this_one_eV": [0.0, 0.26], "correction_for_the_hole's_images_already_included_eV": 3.37}}, {"line": "Cl 2p3/2", "atom": "Cl3", "which_is": "Cl in AlCl3, bonded to Al", "atoms_like_it_with_itself": 1, "bond_lengths_ang": {"Al": [2.09]}, "height_over_the_clean_face's_outermost_heavy_atom_ang": 2.8, "binding_energy_eV": {"r²SCAN": 204.43, "HSE06": 204.45, "PBEsol": 204.45}, "shifts": [{"from": "free AlCl3's Cl bonded to Al", "eV": {"r²SCAN": -2.0, "HSE06": -1.97, "PBEsol": -1.99}, "initial-state_part_in_r²SCAN_eV": -0.99, "final-state_part_in_r²SCAN_eV": -1.01}], "in_r²SCAN": {"bader_charge_without_and_with_the_hole_e": [-0.79, 0.05], "species'_gain_of_bader_electrons_with_the_hole": 0.11, "correction_for_the_hole's_images_already_included_eV": 3.57}}, {"line": "Hf 4f7/2", "atom": "Hf4", "which_is": "surface Hf bonded to 4 O and 2 F, and to Cl of the species", "atoms_like_it_with_itself": 1, "bond_lengths_ang": {"O": [1.93, 2.05, 2.15, 2.24], "F": [2.09, 2.12], "species Cl": [2.97]}, "height_over_the_clean_face's_outermost_heavy_atom_ang": -1.0, "binding_energy_eV": {"r²SCAN": 22.75, "HSE06": 22.79, "PBEsol": 22.32}, "shifts": [{"from": "the substrate's own line", "eV": {"r²SCAN": 0.18, "HSE06": 0.2, "PBEsol": 0.18}, "initial-state_part_in_r²SCAN_eV": -0.07, "final-state_part_in_r²SCAN_eV": 0.25}], "in_r²SCAN": {"bader_charge_without_and_with_the_hole_e": [2.66, 2.81], "correction_for_the_hole's_images_already_included_eV": 2.97}}, {"line": "Hf 4f7/2", "atom": "Hf5", "which_is": "surface Hf bonded to 4 O and 2 F, and to Cl of the species", "atoms_like_it_with_itself": 1, "bond_lengths_ang": {"O": [2.02, 2.06, 2.1, 2.24], "F": [2.08, 2.11], "species Cl": [2.75]}, "height_over_the_clean_face's_outermost_heavy_atom_ang": -1.0, "binding_energy_eV": {"r²SCAN": 23.21, "HSE06": 23.26, "PBEsol": 22.74}, "shifts": [{"from": "the substrate's own line", "eV": {"r²SCAN": 0.64, "HSE06": 0.68, "PBEsol": 0.6}, "initial-state_part_in_r²SCAN_eV": 0.45, "final-state_part_in_r²SCAN_eV": 0.19}], "in_r²SCAN": {"bader_charge_without_and_with_the_hole_e": [2.68, 2.82], "correction_for_the_hole's_images_already_included_eV": 2.99}}, {"line": "O 1s", "atom": "O6", "which_is": "surface O bonded to 2 Hf, and to Al of the species", "atoms_like_it_with_itself": 1, "bond_lengths_ang": {"Hf": [2.03, 2.06], "species Al": [1.77]}, "height_over_the_clean_face's_outermost_heavy_atom_ang": -0.2, "binding_energy_eV": {"r²SCAN": 536.83, "HSE06": 536.86, "PBEsol": 536.86}, "shifts": [{"from": "the substrate's own line", "eV": {"r²SCAN": 0.39, "HSE06": 0.38, "PBEsol": 0.35}, "initial-state_part_in_r²SCAN_eV": -0.14, "final-state_part_in_r²SCAN_eV": 0.53}], "in_r²SCAN": {"bader_charge_without_and_with_the_hole_e": [-1.41, -0.84], "correction_for_the_hole's_images_already_included_eV": 3.09}}], "agreement_of_the_functionals": {"shifts_whose_sign_they_agree_on": 6, "shifts_whose_sign_they_disagree_on": 0, "their_mean_span": "0.04 eV, or 4% of the shifts' mean size"}, "clean_face's_top_atoms'_binding_energies_in_r²SCAN_eV": ["Hf bonded to 4 O and 2 F, 1.1 Å deep: 22.73", "O bonded to 2 Hf, 0.2 Å deep: 535.68", "Hf bonded to 5 O and 2 F, 1.4 Å deep: 22.87", "O bonded to 3 Hf, 1.7 Å deep: 536.38", "O bonded to 4 Hf, 2.5 Å deep: 536.84"], "structure": {"about": "In Å, with z along the outward normal. The atoms with lines are numbered, and the rest of the species and the slab's nearest atoms follow.", "cell_ang": [[10.179, 0.0, 0.0], [0.0, 10.368, 0.0], [0.0, 0.0, 24.0]], "atoms": ["Al1 0.00 0.00 0.00", "Cl2 -2.03 -0.84 0.05", "Cl3 -0.05 1.65 1.28", "Hf4 -3.41 -1.05 -2.57", "Hf5 1.67 -1.09 -2.58", "O6 0.20 0.09 -1.75", "Cl 2.04 -0.87 0.14", "O -4.74 0.07 -1.75", "O 2.94 0.33 -3.24", "Hf -0.45 1.51 -3.06", "O -2.12 0.36 -3.31", "F 3.31 -2.33 -2.25", "F -4.43 -2.55 -1.53", "O 1.15 -2.55 -3.99", "F 0.55 -2.56 -1.57", "F -1.78 -2.39 -2.37", "O -3.95 -2.56 -4.00", "O 0.63 -0.03 -4.25", "O -4.46 -0.05 -4.28", "F 0.70 2.58 -1.65", "Hf -5.49 1.42 -2.92", "Hf -5.45 -3.75 -2.94", "Hf -2.89 1.05 -5.22", "Hf -0.37 -3.80 -2.99", "Hf 2.22 1.05 -5.21", "F -1.76 2.91 -2.21", "Hf 0.01 -1.57 -5.64", "Hf -5.07 -1.57 -5.64", "O 1.09 2.63 -4.09"]}, "run_times": ["the ground state of a slab in VASP, in PBEsol and then r²SCAN and then HSE06, with its answer to a field (108 atoms): 2,519 s on 16 vCPUs (AMD EPYC).", "a core hole of a slab in VASP, in PBEsol and then r²SCAN and then HSE06, 6 runs (108 atoms): 1,250 to 2,056 s each on 16 vCPUs (AMD EPYC, Intel Xeon)."]}